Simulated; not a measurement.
{"series": "O adatoms on faces of Ru", "what_changes": "the face", "about": "These values are gathered from the members' own records, and the series may have further members that aren't given here. A pair of members is compared in the methods that have both. The methods disagree on it if two put it in opposite orders, each by more than any stated margin, and it's otherwise too close to tell if one is within that margin. Signs are counted likewise. A percentage is null where the mean size is within the margin. Agreement between methods doesn't show that they're right.", "quantities": [{"quantity": "barrier for hopping, in the easiest direction, in eV", "methods_and_checks": ["Plane-wave PAW in the DFT code. Sites and paths were searched on a learned potential that was corrected to each member's first method, and were converged in every semilocal one, while any hybrid's values are single points. A barrier for hopping is the highest saddle on the lowest route that was found from the adatom's lowest site to a copy of it, less that site's energy. On flat faces, mostly of metals, r²SCAN+rVV10's barriers have a median error of 26% against 87 measurements, which misses our mark of 20%."], "members": [{"member": "Ru(0001)", "r²SCAN+rVV10": 0.77, "PBEsol": 0.724, "RPBE": 0.633}, {"member": "Ru(10-10)", "note": "Its own record lists a doubt.", "PBEsol": 0.481, "r²SCAN+rVV10": 0.493, "RPBE": 0.418}], "agreement": {"margin": 0.02, "all methods": {"on_each_member's_sign": {"agree": 2, "disagree": 0}, "on_each_pair's_order": {"agree": 1, "disagree": 0}}, "PBEsol against r²SCAN+rVV10": {"on_each_member's_sign": {"agree": 2, "disagree": 0}, "on_each_pair's_order": {"agree": 1, "disagree": 0}, "mean_difference": -0.029, "mean_absolute_difference_as_percent_of_the_mean_size": 4.6, "mean_absolute_difference_in_changes_between_members_as_percent_of_their_mean_size": 12.3}, "RPBE against r²SCAN+rVV10": {"on_each_member's_sign": {"agree": 2, "disagree": 0}, "on_each_pair's_order": {"agree": 1, "disagree": 0}, "mean_difference": -0.106, "mean_absolute_difference_as_percent_of_the_mean_size": 16.8, "mean_absolute_difference_in_changes_between_members_as_percent_of_their_mean_size": 22.4}}}, {"quantity": "adsorption energy, in eV", "methods_and_checks": ["Plane-wave PAW in the DFT code. Sites and paths were searched on a learned potential that was corrected to each member's first method, and were converged in every semilocal one, while any hybrid's values are single points. An adsorption energy is from the clean slab and the free atom, and is negative where the atom binds. Against 26 measured adsorption energies of metal atoms, nearly all on metals, r²SCAN+rVV10's median error is 26% (0.53 eV; always guessing the measured median gives 15%), and it binds too strongly in 21. That misses our mark of 10%."], "members": [{"member": "Ru(0001)", "r²SCAN+rVV10": -6.004, "PBEsol": -6.497, "RPBE": -5.508}, {"member": "Ru(10-10)", "note": "Its own record lists a doubt.", "PBEsol": -6.303, "r²SCAN+rVV10": -5.707, "RPBE": -5.3}], "agreement": {"margin": 0.02, "all methods": {"on_each_member's_sign": {"agree": 2, "disagree": 0}, "on_each_pair's_order": {"agree": 1, "disagree": 0}}, "PBEsol against r²SCAN+rVV10": {"on_each_member's_sign": {"agree": 2, "disagree": 0}, "on_each_pair's_order": {"agree": 1, "disagree": 0}, "mean_difference": -0.545, "mean_absolute_difference_as_percent_of_the_mean_size": 9.3, "mean_absolute_difference_in_changes_between_members_as_percent_of_their_mean_size": 34.7}, "RPBE against r²SCAN+rVV10": {"on_each_member's_sign": {"agree": 2, "disagree": 0}, "on_each_pair's_order": {"agree": 1, "disagree": 0}, "mean_difference": 0.451, "mean_absolute_difference_as_percent_of_the_mean_size": 7.7, "mean_absolute_difference_in_changes_between_members_as_percent_of_their_mean_size": 30.0}}}]}